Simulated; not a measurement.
{"formula": "BaCrO4", "space_group": "Pnma", "property": "phonon spectrum", "method": {"name": "harmonic phonons by finite displacements in r²SCAN", "program": "Our DFT code for the forces and phonopy 4.13 for the interpolation, with our own scripts for the force constants and sums", "known_error": "In our tests of r²SCAN, 11 of 136 crystals with a measured structure had an imaginary mode, and in 7 crystals whose lowest mode was at 20i to 73i cm⁻¹, VASP's lay within 9 cm⁻¹ of it."}, "notes": ["The force constants are from frozen waves at 8 distinct wavevectors, on a superlattice that is at least 11 Å across.", "The LO–TO splitting is from Born charges and ε∞ found by perturbation theory in our DFT code with r²SCAN.", "The optical frequencies at Γ are without the shift of the longitudinal modes.", "The zone's boundary is listed only where a wave doubles the cell.", "The dispersion's lines are in the reciprocal axes of the conventional cell, and run from Γ up to the wave that doubles the primitive cell. A point with * is interpolated, which is least sure for the lowest branches, and can make a real mode imaginary. At ζ = 0 the longitudinal modes have their shift for that direction.", "A negative frequency is an imaginary one.", "Wavevectors q are in the reciprocal axes of the conventional cell.", "The remaining notes are on the crystal's structure and ground state.", "In a chromate or an alkali metal's vanadate, the gap in r²SCAN can be too wide, as four were by 15 to 23% in our tests."], "caution": "Some of these results are doubtful; see the notes after them.", "values": {"has_imaginary_modes": true, "most_imaginary_frequency_cm-1": -35, "most_imaginary_at": "Γ", "highest_frequency_cm-1": 1016, "optical_frequencies_at_gamma_cm-1": [-35, 28, 36, 43, 48, 56, 67, 70, 73, 95, 98, 102, 109, 109, 109, 115, 122, 122, 123, 125, 126, 133, 135, 142, 145, 145, 159, 161, 167, 175, 175, 188, 191, 346, 358, 359, 368, 368, 371, 374, 380, 386, 390, 401, 408, 412, 415, 417, 419, 421, 426, 429, 444, 888, 889, 904, 906, 911, 913, 917, 917, 923, 930, 937, 938, 945, 956, 973, 1005], "highest_longitudinal_frequency_at_gamma_cm-1": 1016, "frequencies_at_zone_boundary_cm-1": {"q = (1/2, 0, 0)": [-21, -21, 33, 33, 42, 42, 51, 51, 68, 68, 80, 80, 85, 85, 101, 101, 107, 107, 109, 109, 121, 121, 128, 128, 136, 136, 150, 150, 152, 152, 175, 175, 175, 175, 204, 204, 357, 357, 359, 359, 367, 367, 378, 378, 386, 386, 408, 408, 413, 413, 416, 416, 427, 427, 438, 438, 888, 888, 907, 907, 910, 910, 918, 918, 930, 930, 938, 938, 958, 958, 1011, 1011], "q = (1/2, 0, 1/2)": [17, 17, 34, 34, 51, 51, 64, 64, 64, 64, 86, 86, 87, 87, 101, 101, 108, 108, 125, 125, 128, 128, 132, 132, 134, 134, 141, 141, 146, 146, 166, 166, 183, 183, 189, 189, 355, 355, 356, 356, 362, 362, 380, 380, 394, 394, 408, 408, 411, 411, 416, 416, 430, 430, 437, 437, 891, 891, 907, 907, 914, 914, 916, 916, 934, 934, 942, 942, 953, 953, 1003, 1003], "q = (0, 0, 1/2)": [19, 19, 37, 37, 42, 42, 48, 48, 75, 75, 79, 79, 95, 95, 107, 107, 112, 112, 117, 117, 123, 123, 127, 127, 138, 138, 140, 140, 153, 153, 161, 161, 186, 186, 190, 190, 349, 349, 362, 362, 367, 367, 379, 379, 394, 394, 404, 404, 411, 411, 418, 418, 430, 430, 431, 431, 891, 891, 907, 907, 913, 913, 919, 919, 932, 932, 936, 936, 980, 980, 985, 985], "q = (0, 1/2, 0)": [35, 35, 45, 45, 47, 47, 69, 69, 74, 74, 84, 84, 91, 91, 91, 91, 113, 113, 121, 121, 123, 123, 141, 141, 143, 143, 156, 156, 174, 174, 175, 175, 181, 181, 185, 185, 348, 348, 358, 358, 368, 368, 384, 384, 390, 390, 397, 397, 406, 406, 409, 409, 429, 429, 430, 430, 905, 905, 907, 907, 918, 918, 926, 926, 937, 937, 948, 948, 961, 961, 973, 973], "q = (0, 1/2, 1/2)": [36, 36, 41, 41, 62, 62, 71, 71, 84, 84, 86, 86, 89, 89, 91, 91, 111, 111, 117, 117, 131, 131, 146, 146, 150, 150, 159, 159, 162, 162, 168, 168, 182, 182, 188, 188, 346, 346, 355, 355, 367, 367, 386, 386, 387, 387, 401, 401, 407, 407, 412, 412, 423, 423, 432, 432, 901, 901, 905, 905, 920, 920, 924, 924, 930, 930, 951, 951, 961, 961, 978, 978], "q = (1/2, 1/2, 0)": [37, 37, 37, 37, 57, 57, 57, 57, 81, 81, 81, 81, 88, 88, 88, 88, 114, 114, 114, 114, 134, 134, 134, 134, 154, 154, 154, 154, 175, 175, 175, 175, 182, 182, 182, 182, 352, 352, 352, 352, 376, 376, 376, 376, 395, 395, 395, 395, 406, 406, 406, 406, 428, 428, 428, 428, 907, 907, 907, 907, 922, 922, 922, 922, 939, 939, 939, 939, 970, 970, 970, 970], "q = (1/2, 1/2, 1/2)": [51, 51, 51, 51, 70, 70, 70, 70, 84, 84, 84, 84, 88, 88, 88, 88, 107, 107, 107, 107, 138, 138, 138, 138, 152, 152, 152, 152, 172, 172, 172, 172, 184, 184, 184, 184, 351, 351, 351, 351, 377, 377, 377, 377, 394, 394, 394, 394, 408, 408, 408, 408, 428, 428, 428, 428, 903, 903, 903, 903, 921, 921, 921, 921, 942, 942, 942, 942, 970, 970, 970, 970]}, "dispersion_cm-1": {"(ζ, 0, 0)": {"ζ = 0": [-35, 0, 0, 0, 28, 36, 43, 48, 56, 67, 70, 81, 95, 102, 104, 109, 109, 109, 115, 121, 122, 123, 126, 133, 133, 135, 142, 145, 145, 159, 161, 175, 175, 188, 191, 212, 346, 358, 359, 368, 368, 371, 374, 380, 386, 390, 401, 408, 412, 415, 417, 419, 421, 426, 436, 444, 888, 889, 904, 906, 913, 913, 917, 917, 923, 930, 937, 943, 945, 973, 1005, 1016], "ζ = 1/4*": [-32, 17, 18, 23, 39, 39, 49, 53, 53, 66, 69, 78, 96, 97, 102, 105, 108, 108, 113, 119, 121, 122, 125, 127, 133, 139, 141, 146, 151, 158, 164, 175, 175, 184, 195, 210, 349, 358, 359, 367, 368, 368, 374, 380, 386, 389, 403, 409, 412, 413, 417, 418, 423, 430, 434, 443, 888, 889, 905, 907, 910, 912, 918, 919, 926, 930, 936, 943, 948, 968, 1007, 1014], "ζ = 1/2": [-21, -21, 33, 33, 42, 42, 51, 51, 68, 68, 80, 80, 85, 85, 101, 101, 107, 107, 109, 109, 121, 121, 128, 128, 136, 136, 150, 150, 152, 152, 175, 175, 175, 175, 204, 204, 357, 357, 359, 359, 367, 367, 378, 378, 386, 386, 408, 408, 413, 413, 416, 416, 427, 427, 438, 438, 888, 888, 907, 907, 910, 910, 918, 918, 930, 930, 938, 938, 958, 958, 1011, 1011]}, "(0, ζ, 0)": {"ζ = 0": [0, 0, 0, 28, 36, 43, 48, 56, 56, 67, 70, 73, 95, 98, 102, 109, 109, 109, 115, 121, 122, 123, 125, 133, 135, 142, 145, 145, 159, 161, 162, 167, 175, 175, 191, 197, 346, 358, 359, 368, 368, 371, 374, 380, 386, 392, 401, 408, 412, 415, 417, 419, 421, 426, 429, 444, 888, 904, 906, 911, 913, 917, 917, 923, 930, 937, 938, 945, 956, 963, 973, 1005], "ζ = 1/4*": [19, 32, 41, 43, 45, 46, 54, 59, 67, 72, 76, 88, 92, 93, 96, 96, 109, 116, 116, 117, 130, 130, 137, 140, 143, 145, 148, 155, 155, 157, 165, 170, 179, 179, 184, 193, 346, 354, 357, 364, 369, 371, 378, 384, 390, 395, 395, 399, 405, 412, 413, 415, 421, 427, 430, 440, 899, 901, 904, 915, 916, 918, 921, 926, 932, 934, 941, 953, 953, 965, 965, 994], "ζ = 1/2": [35, 35, 45, 45, 47, 47, 69, 69, 74, 74, 84, 84, 91, 91, 91, 91, 113, 113, 121, 121, 123, 123, 141, 141, 143, 143, 156, 156, 174, 174, 175, 175, 181, 181, 185, 185, 348, 348, 358, 358, 368, 368, 384, 384, 390, 390, 397, 397, 406, 406, 409, 409, 429, 429, 430, 430, 905, 905, 907, 907, 918, 918, 926, 926, 937, 937, 948, 948, 961, 961, 973, 973]}, "(0, 0, ζ)": {"ζ = 0": [-35, 0, 0, 0, 28, 36, 43, 48, 56, 67, 70, 73, 95, 98, 103, 109, 109, 115, 120, 121, 122, 123, 125, 126, 133, 135, 145, 145, 159, 161, 167, 175, 175, 181, 188, 202, 347, 358, 359, 368, 368, 371, 374, 380, 386, 390, 404, 408, 412, 415, 417, 419, 421, 426, 429, 444, 888, 889, 906, 911, 913, 917, 917, 917, 923, 937, 938, 945, 956, 973, 988, 1005], "ζ = 1/4*": [-12, 11, 28, 30, 31, 46, 48, 48, 58, 68, 69, 88, 91, 95, 106, 109, 110, 115, 115, 122, 122, 123, 126, 128, 134, 137, 138, 142, 154, 162, 166, 169, 175, 181, 191, 199, 347, 354, 361, 363, 366, 372, 376, 382, 387, 392, 404, 405, 412, 416, 417, 417, 423, 428, 430, 440, 890, 890, 906, 911, 911, 916, 918, 919, 925, 937, 937, 940, 964, 977, 987, 998], "ζ = 1/2": [19, 19, 37, 37, 42, 42, 48, 48, 75, 75, 79, 79, 95, 95, 107, 107, 112, 112, 117, 117, 123, 123, 127, 127, 138, 138, 140, 140, 153, 153, 161, 161, 186, 186, 190, 190, 349, 349, 362, 362, 367, 367, 379, 379, 394, 394, 404, 404, 411, 411, 418, 418, 430, 430, 431, 431, 891, 891, 907, 907, 913, 913, 919, 919, 932, 932, 936, 936, 980, 980, 985, 985]}}, "density_of_states": {"bin_width_cm-1": 100, "percent_of_modes": [21, 29, 0, 15, 13, 0, 0, 0, 2, 20, 0], "percent_imaginary": 0.1}, "mean_frequency_cm-1": null, "zero_point_energy_meV_per_atom": null, "vibrational_entropy_J_per_K_mol_atoms": null, "isochoric_heat_capacity_J_per_K_mol_atoms": null}, "structure": {"cell": {"a": 9.104, "b": 5.534, "c": 7.335}, "sites": [["Ba", "4c", 0.1836, 0.25, 0.1558], ["Cr", "4c", 0.058, 0.25, 0.6938], ["O", "4c", 0.1824, 0.25, 0.5335], ["O", "4c", 0.3908, 0.25, 0.8858], ["O", "8d", 0.0815, 0.0092, 0.8222]], "relaxed_in": "r²SCAN", "starting_structure": "a calculated one from the Materials Project"}, "ground_state": {"method": "r²SCAN", "program": "our DFT code", "energy_above_hull_meV_per_atom": 0, "magnetic_order": "none"}, "notes_on_the_results": {"notes": ["There are imaginary modes at 2 of the 8 wavevectors that were calculated. The lowest calculated mode is 35i cm⁻¹ at Γ. It has 66% of its kinetic energy on O and 24% on Ba, and moves the atoms mostly along b. O moves furthest. So the crystal would distort at 0 K, unless zero-point motion prevents it. Heat can make such a structure stable, which harmonic phonons can't show.", "The sums over the modes don't count as values, since they need every mode to be real. With every imaginary mode, which is 0.1% of all, taken as a real one of the same size, the sums over the zone give a mean frequency of 372 cm⁻¹, a zero-point energy of 69.3 meV per atom, and at 298 K an entropy of 25.7 and a heat capacity of 18.6 J/(K·mol of atoms). The lowest gap in the spectrum runs from 212 to 346 cm⁻¹."]}, "run_times": {"this_property": ["Our DFT code, r²SCAN single point (24 atoms, 64 k-points): 34 s on 4 vCPUs (AMD EPYC).", "Our DFT code, r²SCAN single point, 93 runs: from 12 s (24 atoms, 64 k-points) to 51 s (48 atoms, 32 k-points) on 16 vCPUs (AMD EPYC), summing to 47 min.", "Our DFT code, r²SCAN DFPT permittivity and Born charges with their ground state (24 atoms, 24 k-points, further k-points of its own for the field's response): 15 s on 16 vCPUs (AMD EPYC).", "phonopy, phonon spectrum and thermal properties from given force constants (24 atoms): 5 s on 4 vCPUs (AMD EPYC).", "phonopy, phonon density of states from given force constants (24 atoms): 2 s on 4 vCPUs (AMD EPYC).", "phonopy, phonon dispersion from given force constants (24 atoms): 2 s on 4 vCPUs (AMD EPYC).", "Together these used 13 vCPU-hours."]}}